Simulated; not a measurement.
{"formula": "In5Bi", "space_group": "R32", "property": "surface energy and work function", "of": {"face": "(1 0 -1 1)", "termination": "half a plane of In, with In at 0.87 Å and In at 1.57 Å beneath it as cut"}, "method": {"name": "r²SCAN on a slab", "program": "dft"}, "notes": ["The cut leaves half of one plane on each side, and a face that ends in a whole plane can have very different values.", "The cut breaks 28.9 In–In (3.28 to 3.61 Å) and 8.7 In–Bi (3.36 to 3.47 Å) bonds per nm², for the two new faces together.", "The slab is bare and stoichiometric. A learned potential (PET-OMat) chose its cut and starting positions, from which r²SCAN relaxed it, with its middle held.", "The values leave out spin–orbit coupling."], "caution": "Some of these results are doubtful; see the notes after them.", "values": {"surface_energy_J_per_m2": null, "work_function_eV": null}, "structure": {"cell": {"a": 5.799, "c": 17.171}, "sites": [["In", "6c", 0, 0, 0.1794], ["In", "9d", 0.3261, 0, 0], ["Bi", "3b", 0, 0, 0.5]], "relaxed_in": "r²SCAN", "starting_structure": "a calculated one, made by putting other elements into a structure from the Materials Project or the Crystallography Open Database and relaxing it with the learned potential PET-OMat", "slab": {"atoms": 36, "thickness_A": 14.5, "surface_cell": {"a": 5.8, "b": 11.93, "gamma": 90.0}}}, "ground_state": {"method": "r²SCAN", "program": "dft", "energy_above_hull_meV_per_atom": 82, "magnetic_order": "none"}, "notes_on_the_results": {"notes": ["More than 3.5 Å below the face, neighbouring atoms move 0.8 Å against each other as the slab relaxes, so it may no longer be a piece of this crystal. So its figures are unreliable, and none is given as a value.", "The remaining notes are on the crystal's structure and ground state.", "Another structure of this formula, one from Alexandria in space group Cmmm, lies 10 meV per atom below the crystal."], "on_the_method": {"known_error": "None applies, since it gives no value."}}, "run_times": {"this_property": ["The learned potential PET-OMat, first guess at the structure, which DFT may not use (6 atoms): 13 s on 4 vCPUs (AMD EPYC).", "The learned potential PET-OMat, screening and relaxations of candidate slabs, 3 runs (at most 112 atoms): from 43 s (1 face) to 4.8 min (14 faces) on 16 vCPUs, summing to 6.3 min.", "r²SCAN relaxation in a fixed cell, 7 runs (cell with vacuum): from 82 s (18 atoms, 49 k-points, 4 steps) to 98 min (48 atoms, 24 k-points, 20 steps) on 16 vCPUs, summing to 3.0 h.", "r²SCAN single point, 11 runs: from 15 s (18 atoms, 100 k-points, cell with vacuum) to 7.6 min (36 atoms, 60 k-points, cell with vacuum) on 16 vCPUs, summing to 23 min.", "r²SCAN single point, 3 runs (6 atoms): from 43 s (1,200 k-points) to 2.6 min (1,260 k-points) on 4 vCPUs (AMD EPYC), summing to 4.8 min.", "r²SCAN relaxation in a fixed cell, unconverged (36 atoms, 28 k-points, cell with vacuum, 50 steps): 77 min on 16 vCPUs (AMD EPYC).", "Together these used 77 vCPU-hours.", "These runs were for 7 cuts of its faces together."]}}